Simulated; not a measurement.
{"formula": "Li8N2Te", "space_group": "I4_1md", "property": "orbital make-up of the electronic states", "method": {"name": "r²SCAN, with Löwdin's projections of the states", "program": "our DFT code", "known_error": "In our tests on 61 crystals, our DFT code and VASP agreed within 0.05 eV on a centre and 1 point on a share nine times in ten, but another choice of orbitals often changes a share by 10 to 60% of itself, and typically moves a centre by 0.1 eV, or by 0.3 for an early metal's d and 0.7 for a metal's p."}, "notes": ["Our DFT code projects the states on free atoms' orbitals, made orthogonal by Löwdin's method, and our own script averages over energy, so counts and shares are approximate.", "A shell's centre is the mean energy of the middle 80% of its filled states, over all its element's atoms, and its marks are the means around their 10% and 90% points. Its count includes its share of the bonds, so a formally empty shell has one too.", "What a shell has below the lowest energy that is counted, as in the 2s bands of N, O and F, is left out, so its count can be short.", "Energies are from the valence-band top, and states are counted down to −12 eV, or −17 for Te 5s. A shell may have gaps between its marks, so its centre is a mean and needn't be a level. Weight in a distant band can pull a mark far out, and the centre too.", "The shares of the highest filled and the lowest empty state are means over any states that are degenerate with them. Those within 0.3 eV can differ, since a flatter band nearby can outweigh that state.", "These states are calculated without spin–orbit coupling, which would split Te 5p.", "The remaining notes are on the crystal's structure and ground state.", "The gap in r²SCAN is typically 20 to 30% too narrow, by our tests."], "caution": "Some of these results are doubtful; see the notes after them.", "values": {"filled_shells": {"N 2p": {"electrons_per_atom": 5.0, "centre_eV": -0.97, "lower_mark_eV": -2.0, "upper_mark_eV": -0.2}, "Te 5s": {"electrons_per_atom": 1.7, "centre_eV": -10.91, "lower_mark_eV": -11.1, "upper_mark_eV": -9.8}, "Te 5p": {"electrons_per_atom": 5.2, "centre_eV": -2.58, "lower_mark_eV": -3.5, "upper_mark_eV": -0.9}}, "shares_within_0.3_eV_of_the_valence_band_top_percent": {"N 2p": 87, "Te 5p": 6, "the rest": 7}, "shares_within_0.3_eV_of_the_conduction_band_bottom_percent": {"Te 5s": 3, "N 2p": 2, "Te 5p": 1, "the rest": 95}, "shares_of_the_highest_filled_state_percent": {"N 2p": 80, "Te 5p": 16, "the rest": 5}, "shares_of_the_lowest_empty_state_percent": {"Te 5s": 3, "N 2p": 1, "the rest": 96}}, "structure": {"cell": {"a": 7.167, "c": 10.191}, "sites": [["Li", "4a", 0, 0, 0], ["Li", "4a", 0, 0, 0.4178], ["Li", "8b", 0, 0.1542, 0.1845], ["Li", "16c", 0.1861, 0.2456, 0.5476], ["N", "8b", 0, 0.269, 0.3759], ["Te", "4a", 0, 0, 0.7296]], "relaxed_in": "r²SCAN", "starting_structure": "a calculated one from the Materials Project"}, "ground_state": {"method": "r²SCAN", "program": "our DFT code", "energy_above_hull_meV_per_atom": 0, "magnetic_order": "none"}, "notes_on_the_results": {"notes": ["The rest of the states lies in shells that aren't named, such as most elements' outer s, or in no orbital, as between the atoms. At the conduction-band bottom it is so large that the named shells are a poor description. Most metals' empty p shells aren't projected on, so their neighbours' counts and shares take in part of that weight."]}, "run_times": {"this_property": ["Our DFT code, r²SCAN single point with density of states (22 atoms, 5×5×5 k-mesh, 11×11×11 k-mesh for the density of states): 26 s on 16 vCPUs (AMD EPYC)."]}}